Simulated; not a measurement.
{"step": "W(C2H5)Cl5* + H* → WCl5* + C2H6*", "face": "W(110)", "about": "Part of a network of reactions for the thermal atomic layer deposition of W on itself. The slab was cut from the crystal at rev-vdW-DF2's lattice (a = 3.172 Å), and is 6.7 Å thick, with its lowest 50% of atoms held. In rev-vdW-DF2's tests of this slab with Cl, CO and an adatom, a finer k-mesh than the energies' moved an energy of adsorption by up to 0.04 eV (2.1%), a wider cell (where the site was the same) by 0.010 eV (0.5%), and more held layers by 0.02 eV (0.8%), where the percentages are of those energies' mean size.", "method": "Plane-wave PAW DFT in our DFT code. rev-vdW-DF2 made the structures and vibrations, from starts that learned potentials proposed, and r²SCAN+rVV10, optB88-vdW and RPBE are single points on those structures. optB88-vdW is close kin to rev-vdW-DF2, so their agreement shows little, and RPBE has no dispersion, so it binds large fragments too weakly. A star marks what is adsorbed. Each fragment is alone in its cell on a clean face, where a film that grows is crowded and rough. Energies are electronic, with no zero-point energy unless they say so. The slab is W64, with its lowest 32 atoms held, in a cell of 1.14 nm² by 25 Å, with a dipole correction. Its k-mesh is 3×3 for structures and 3×3 for energies, which are extrapolated from a Gaussian smearing of 0.2 eV. Each energy had a search for lower electronic states. rev-vdW-DF2's also tested for a magnet, and the other methods have spin only where it found one. Wavenumbers are with the slab held still, so by the reduced mass the stretch of a bond to one of its atoms is too low, by up to about half where that atom is much the lighter. Reactants and products are each at their lowest found, and apart, from runs that aren't among those timed here. For a metal complex that any cycle doses, a whole silane, H2, O2, O3 and N2O, that is only among the forms in which it lands from the gas. Atoms count as bonded within 1.22 times the sum of their covalent radii plus 0.1 Å, and hollows of different stacking aren't told apart.", "search": "The learned potential PET-MAD began 36 scans and 80 guesses with the bonds half made, and refined the lowest. Another learned potential climbed from 32 copies of the lowest tops. DFT tried 4 of the lowest paths, and a lower one may exist. Moves between sites and conformers are taken to be faster than the step. One calculator jumped between all these structures, which is the likely cause of any warning on its trajectory's energy.", "known_errors": ["Against 15 barriers of small molecules on Ru, Rh, Ir and NiAl, derived from measurements (three are those of functionals that match molecular beams, one of them RPBE), the mean absolute error was 0.41 eV (46% of the mean size) in rev-vdW-DF2, 0.50 (55%) in r²SCAN+rVV10, 0.35 (39%) in optB88-vdW and 0.16 (18%) in RPBE. On average rev-vdW-DF2 put the 7 from the gas 0.56 eV (77%) too low, the 5 splittings on the surface 0.29 eV (31%) too low and the 3 recombinations 0.28 eV (22%) too high. In rev-vdW-DF2, 29 differences between them of over 0.2 eV (0.87 on average) were 58% off, and 86% had the right sign. So rev-vdW-DF2 missed our pass mark (0.2 eV and 25%, with differences under 50% off and 85% right in sign). RPBE met it. Trends between faces are barely tested. No measured case had a halogen, a precursor or a large ligand, or was on Mo or a silicide.", "In all 26 whole reactions that were checked against tabulated enthalpies (of metal halides, carbonyls and RuO₄), all four methods put the way from the gaseous precursor to the film too far uphill, by a mean 1.6 to 1.9 eV a molecule (47% to 57% of the mean size). Their spread doesn't show this error, and how it's shared among the steps is unknown.", "A random 162 steps were searched again on PET-MAD alone, about three times as hard and from another seed. In rev-vdW-DF2 its top was over 0.1 eV lower (about 14% of a typical barrier) in 24, and that much higher in 11. Only 10 of the lower ones were converged saddles that lead to the products, and those were at most 0.5 eV lower.", "As a test of the program alone, VASP made r²SCAN+rVV10 single points on the same structures for 1099 steps of smaller fragments without spin. Its barriers differed from our DFT code's by a mean 0.004 eV (0.6% of their mean size), and by at most 0.03."], "outcome": "On the lowest proposed path DFT couldn't converge this step's saddle, so the barrier is only an estimate, which may be too high or too low. The top is no stationary point: DFT relaxed it with its reacting coordinates held where PET-MAD's path was highest, and with springs on any other bond within the adsorbate that was about to part. Its distances from the slab were held too, as a first relaxation slid away from that point or was otherwise unsound. ", "reaction_energy_eV": {"rev-vdW-DF2": -2.85, "r²SCAN+rVV10": -2.69, "optB88-vdW": -2.72, "RPBE": -2.49, "range": "0.36 eV, 13% of their mean size (0.16 eV without RPBE)", "signs": "agree"}, "in_rev-vdW-DF2": {"apart": {"W(C2H5)Cl5*": "Cl to 2 W (×2); Cl to 1 W", "H*": "H to 3 W", "WCl5*": "W to 4 W; Cl to 1 W (×2); Cl to 2 W (×2)", "C2H6*": "no bond to the slab"}, "at_the_top": {"bonds_to_the_slab_Å": {"W1–W(s)": [3.26], "Cl10–W(s)": [2.51, 2.52], "Cl12–W(s)": [2.45], "Cl13–W(s)": [2.48, 2.57, 2.62], "H14–W(s)": [1.93, 2.05, 2.05]}, "own_bonds_Å": {"W1–C2": 2.28, "C2–C5": 1.52, "W1–Cl9": 2.29, "W1–Cl10": 2.59, "W1–Cl11": 2.3, "W1–Cl12": 2.43, "W1–Cl13": 2.6}, "bader_charge_e": -1.76, "bader_charges_e": {"W1": 1.66, "C2": -0.31, "C5": 0.02, "Cl9": -0.48, "Cl10": -0.59, "Cl11": -0.46, "Cl12": -0.56, "Cl13": -0.62}, "work_function_eV": {"clean": 5.02, "with_it": 5.21}, "d_band_centre_of_the_bonded_atoms_when_clean_eV": 0.0, "moment_of_the_cell_μB": 0.98, "largest_move_of_a_slab_atom_Å": 0.1, "wavenumbers_cm-1": "26 38 45 53 69 94 96 113 154 157 164 170 180 185 189 196 237 260 263 284 305 331 335 369 490 703 829 856 910 990 1080 1145 1323 1354 1391 1421 1435 2647 2875 2913 2974 3010", "structure_Å": "W1 0.00 0.00 3.31; C2 -1.00 2.04 3.17; H3 -0.72 2.63 2.26; H4 -0.37 2.52 3.94; C5 -2.46 2.20 3.56; H6 -2.81 3.23 3.40; H7 -3.15 1.54 3.01; H8 -2.58 1.96 4.63; Cl9 1.59 0.46 4.90; Cl10 -2.07 -1.03 2.14; Cl11 -1.36 -0.67 5.03; Cl12 1.06 -2.05 2.54; Cl13 1.85 1.18 1.93; H14 -2.13 2.01 1.13; W(s) 0.28 0.35 0.08; W(s) -1.57 -2.30 0.02; W(s) -2.51 0.31 0.06; W(s) 1.18 -2.27 0.10; W(s) 2.06 2.95 0.01; W(s) 3.08 0.28 -0.02; W(s) -3.42 2.90 0.01; W(s) -0.69 2.96 0.01"}}, "run_times": ["a search for a fragment's poses with the learned potential PET-MAD (77 atoms): 685 s on 16 vCPUs (Intel Xeon).", "a search for a step's saddles with the learned potential PET-MAD (78 atoms): 3,500 s on 16 vCPUs (Intel Xeon).", "rev-vdW-DF2 search for a saddle and its ends in our DFT code, with the learned potential PET-MAD choosing the steps (78 atoms): 17,745 s on 16 vCPUs (AMD EPYC).", "rev-vdW-DF2 relaxation of a slab in our DFT code (64 atoms): 78 s on 16 vCPUs (Intel Xeon).", "rev-vdW-DF2 single point on a slab in our DFT code, with a search for lower electronic states, 3 runs (64 to 78 atoms): 122 to 731 s each on 16 vCPUs (AMD EPYC, Intel Xeon).", "r²SCAN+rVV10 single point on a slab in our DFT code, with a search for lower electronic states, 2 runs (64 to 78 atoms): 151 to 874 s each on 16 vCPUs (AMD EPYC, Intel Xeon).", "optB88-vdW single point on a slab in our DFT code, with a search for lower electronic states, 2 runs (64 to 78 atoms): 45 to 291 s each on 16 vCPUs (AMD EPYC).", "RPBE single point on a slab in our DFT code, with a search for lower electronic states, 2 runs (64 to 78 atoms): 29 to 459 s each on 16 vCPUs (AMD EPYC, Intel Xeon).", "searches for saddles and their ends with a learned potential, and not DFT (78 atoms): 76 s on one shared H100.", "rev-vdW-DF2 relaxation of a held top in our DFT code, with the learned potential PET-MAD choosing the steps (78 atoms): 2,544 s on 16 vCPUs (Intel Xeon).", "rev-vdW-DF2 force constants of an adsorbate by finite differences in our DFT code, 3 runs (78 atoms): 1,579 to 4,651 s each on 16 vCPUs (AMD EPYC, Intel Xeon)."]}